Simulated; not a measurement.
{"what": "The least recoil energy that knocks SiO off a surface, as in sputtering and in the ion step of plasma atomic layer etching", "surface": "bare β-Si₃N₄(10-10), then modified (2 N replaced by 3 O: 4 in the cell, or 3.0 per nm²)", "kick": "It's given to the group SiO, led by its Si, with ligands that it shared with its neighbours, along the outward normal. All its atoms get the same velocity, whereas a real collision usually hits one. Of a recoil of the Si alone, only 64% would be the motion of the group as a whole, so its threshold could be quite different.", "series": "Other records change the material, its ending, the modifier, its coverage, the kicked atoms or the angle.", "method": "Born–Oppenheimer molecular dynamics in plane-wave PAW DFT, with r²SCAN in VASP, a cutoff of 400 eV and no dipole correction. It has Γ alone, Gaussian smearing of 0.08 eV, whose free energy it follows, and the PAW files H, N, O and Si.", "search": "The kicked atoms are given one common velocity, and the rest start still, at 0 K. Velocity Verlet moves them on VASP's forces, with no thermostat and a time step that keeps each move under about 0.1 Å. As bonds stretch, the electrons are solved again from spin-polarised starts, and a lower state is taken. A trial near the threshold then goes back to about where that state became the lower. The energy that it still gains is added to the outward motion of the kicked atoms and their ligands. A trial ends once the leading atom has turned back, or has come clear, with whatever it carries, by 2.5 Å more than the covalent radii's sum and at least 4 Å, or by 0.8 Å less once it's over the whole slab and pulled by under 0.2 eV/Å. One that does neither in 1.6 ps or 700 steps, or that nears the slab's next image, counts as not leaving. One that is clear counts as leaving if it has energy to spare. That is its kinetic energy along the normal, less the binding that remains and the numerical drift of the total energy, of which a hot molecule, or one with atoms that weren't kicked, is charged only its rise's share. The binding comes from the slab and the fragment calculated apart, each neutral and as it stands. Kicks are tried until one that takes it off and one that doesn't lie within 6%. That assumes that a stronger kick never does less, which can fail where the atom runs into others or can take them with it. Where that seemed likely, a weaker kick was tried too.", "limits": "This is one site and one direction, and counts only the first flight. What leaves is taken to be neutral, and the electrons stay in their lowest state that was found. Their total spin is free to change, which a real flight may be too quick for, and would then cost more. There are no vibrations, which would spread the threshold, and no spin–orbit coupling, which would lower it for a heavy open-shell atom. It isn't the ion energy at which sputtering begins, since an ion passes on only part of its energy, and that has to be turned outwards.", "check_against_measurements": "Three thresholds in r²SCAN were checked against electron-beam damage. A threshold's largest part is the energy to free an atom, which was checked by 24 elements' cohesive energies, without zero-point or spin–orbit terms. In r²SCAN those are a mean of 0.36 eV (6%) off, and the differences between elements 0.51 eV (25%), of which 94% have the right sign. The three thresholds meet the marks that were set beforehand, and those differences miss theirs, of 20%. Neither check has a surface of this sort, so it's unchecked.", "slab": "H₁₂N₄₀O₁₂Si₃₆, over 132 Å². The slab was cut from the bulk crystal, with six planes of Si. Its lowest layers are held at the bulk's places, and their cut bonds are capped with H. Its top was annealed with the learned potential PET-MAD-S 1.6, and r²SCAN+rVV10 then chose among several forms. Of the surface before its modification: This is the cleaved face, on which half of the threefold Si atoms have sunk towards a fourth N. It has states in the gap. The modified layer is the lowest, in r²SCAN+rVV10 in our DFT code, of those that learned potentials proposed after 14,055 trial structures. A plasma leaves a layer that is less ordered, and often thicker. Its lattice is r²SCAN+rVV10's, from our DFT code. Its free atoms were relaxed in r²SCAN in VASP, to a largest force of 0.04 eV/Å.", "threshold_in_r²SCAN": {"eV": 13.5, "between_eV": [13.18, 13.9], "found": "as the middle of those two kicks, to within 2.7%", "the_Si_leaves_just_above_it_as": "SiO₂"}, "the_kicked_atoms": {"about": "In r²SCAN, before the kick. Bonds are judged by distance, up to 1.25 times the covalent radii's sum, but none is counted between a compound's cations, and only one for an H on a non-metal. Bader's charges scatter by about 0.1 e between like atoms.", "kicked_mass_Da": 44.1, "depth_of_the_Si_under_the_highest_atom_Å": 0.88, "bonds_to_the_rest_Å": {"Si–N": [1.74, 1.83], "Si–O": [1.68], "O–Si": [1.71]}, "bonds_within_the_group_Å": {"Si–O": [1.67]}, "in_the_way": "Going straight, a kicked Si would pass 1.43 Å from O 88. They're 1.68 Å apart at rest, and their covalent radii sum to 1.77. That atom is carried off too.", "Bader_charges_e": {"the_kicked_Si": 3.09, "the_whole_group": 1.5, "mean_of_the_atoms_that_hold_it": {"N": -2.27, "O": -1.58, "Si": 3.16}}, "the_slab's_gap_on_these_k_points_eV": 3.65}, "frozen_removal_energy": {"about": "The energy to take the kicked atoms far away with every atom frozen, theirs and the slab's, as single points on the r²SCAN structure. The slab and the free atoms are each neutral, and each the lowest that a few starting spins led to. The other methods start from r²SCAN's electronic states, and only rVV10 has long-range dispersion. Nothing relaxes, so it's more than a desorption energy.", "eV": {"r²SCAN": 13.86, "r²SCAN+rVV10": 14.06, "PBEsol": 13.48, "RPBE": 11.93, "HSE06": 14.28}, "the_methods": "agree that it costs energy", "spread_eV": 2.34, "spread_%_of_r²SCAN's": 16.9, "moments_in_r²SCAN_μB": {"free SiO": 0, "the slab that is left": 2.0}}, "trials_in_r²SCAN": [{"kick_eV": 13.18, "outcome": "the Si turned back", "after_fs": 259, "steps_calculated": 104, "highest_rise_of_the_group's_centre_Å": 3.43, "gained_by_changes_of_spin_state_eV": 0.03, "drift_of_the_total_energy_%_of_the_kick": 3.0}, {"kick_eV": 13.9, "outcome": "SiO₂ leaves", "after_fs": 141, "steps_calculated": 62, "highest_rise_of_the_group's_centre_Å": 3.9, "kinetic_energy_along_the_normal_eV": 0.52, "binding_that_remains_eV": 0.14, "spare_eV": 0.23, "drift_of_the_total_energy_%_of_the_kick": 1.6}, {"kick_eV": 15.09, "outcome": "SiO₂ leaves", "after_fs": 101, "steps_calculated": 52, "highest_rise_of_the_group's_centre_Å": 3.89, "kinetic_energy_along_the_normal_eV": 1.65, "binding_that_remains_eV": 0.14, "spare_eV": 1.36, "drift_of_the_total_energy_%_of_the_kick": 1.2}, {"kick_eV": 19.75, "outcome": "SiO₂ leaves", "after_fs": 68, "steps_calculated": 50, "highest_rise_of_the_group's_centre_Å": 3.98, "kinetic_energy_along_the_normal_eV": 5.7, "binding_that_remains_eV": 0.13, "spare_eV": 5.39, "drift_of_the_total_energy_%_of_the_kick": 1.0}], "the_slowest_flight_that_left": {"about": "In r²SCAN, after the kick of 13.9 eV. The rise, the kinetic energy and the pull are along the normal, for the centre of mass of the kicked atoms with any ligands that hung on them, less any that have broken away. Their moment is that within the PAW spheres, which hold only part of it.", "columns": ["fs", "rise_Å", "kinetic_energy_eV", "the_cell's_potential_energy_eV", "pull_back_eV_per_Å", "moment_μB"], "rows": [[7.15, 0.53, 10.72, 2.9, 9.31, 0.0], [15.75, 1.05, 6.25, 6.37, 7.56, 0.0], [27.02, 1.55, 3.11, 8.95, 5.05, 0.0], [43.82, 2.05, 1.66, 9.62, -0.31, 0.0], [63.62, 2.54, 1.03, 10.41, 1.71, 0.0], [86.82, 3.0, 1.14, 9.82, -2.1, 0.0], [118.66, 3.54, 0.97, 10.67, -5.27, 0.0]], "hardest_pull_eV_per_Å": 9.31, "at_a_rise_of_Å": 0.53, "as_SiO₂_comes_clear": {"angle_from_the_normal_deg": 47, "kinetic_energy_of_its_sideways_motion_eV": 0.61, "kinetic_energy_of_its_rotation_and_vibration_eV": 0.73, "kinetic_energy_of_the_slab_eV": 2.19, "largest_move_of_an_atom_of_the_slab_Å": 0.85}}, "tests_of_the_method": {"The frozen removal energy in r²SCAN on a shifted 2×2 mesh": {"eV": 13.86, "difference_eV": 0.0, "difference_%": 0.0}}, "structure": {"about": "In Å, with atoms counted from 0.", "cell": [[11.558, 0.0, 0.0], [-1.572, 11.451, 0.0], [0.0, 0.0, 22.2]], "symbols": ["Si", "Si", "Si", "Si", "Si", "Si", "N", "N", "N", "N", "N", "N", "N", "N", "N", "N", "N", "N", "N", "N", "N", "N", "N", "N", "Si", "Si", "Si", "Si", "Si", "Si", "Si", "Si", "Si", "Si", "Si", "Si", "H", "H", "H", "H", "H", "H", "H", "H", "H", "H", "H", "H", "N", "N", "N", "N", "N", "N", "N", "N", "N", "N", "Si", "Si", "Si", "Si", "Si", "Si", "Si", "Si", "Si", "Si", "Si", "Si", "N", "N", "N", "N", "N", "N", "N", "N", "Si", "Si", "Si", "Si", "Si", "Si", "O", "O", "O", "N", "O", "N", "N", "O", "O", "O", "N", "O", "O", "O", "O", "O"], "positions": [[8.683, 2.225, 3.477], [10.872, 0.317, 3.477], [6.495, 4.134, 3.477], [-0.071, 9.859, 3.477], [2.118, 7.951, 3.477], [4.306, 6.042, 3.477], [5.232, 0.477, 3.956], [5.848, 10.02, 3.956], [3.044, 2.386, 3.956], [8.037, 8.111, 3.956], [10.225, 6.203, 3.956], [0.855, 4.294, 3.956], [7.058, 2.571, 3.975], [9.247, 0.663, 3.975], [4.87, 4.48, 3.975], [9.863, 10.205, 3.975], [0.493, 8.297, 3.975], [2.681, 6.388, 3.975], [3.159, 9.145, 4.179], [5.348, 7.237, 4.179], [0.971, 11.054, 4.179], [7.536, 5.328, 4.179], [9.725, 3.42, 4.179], [0.355, 1.511, 4.179], [2.614, 10.729, 4.629], [4.802, 8.82, 4.629], [1.998, 1.186, 4.629], [6.991, 6.912, 4.629], [9.18, 5.004, 4.629], [-0.19, 3.095, 4.629], [6.138, 1.516, 4.997], [6.754, 11.059, 4.997], [3.95, 3.425, 4.997], [8.943, 9.15, 4.997], [-0.427, 7.242, 4.997], [1.761, 5.333, 4.997], [4.838, 0.961, 3.159], [5.454, 10.504, 3.159], [2.649, 2.87, 3.159], [7.642, 8.595, 3.159], [9.831, 6.686, 3.159], [0.461, 4.778, 3.159], [8.768, 2.326, 2.0], [10.956, 0.417, 2.0], [6.58, 4.234, 2.0], [0.014, 9.96, 2.0], [2.203, 8.051, 2.0], [4.391, 6.142, 2.0], [7.242, 0.597, 5.961], [7.864, 10.145, 5.976], [5.066, 2.508, 5.951], [10.056, 8.242, 5.954], [0.683, 6.327, 5.966], [2.872, 4.419, 5.947], [2.702, 10.867, 6.348], [4.967, 8.867, 6.354], [2.269, 1.309, 6.311], [0.037, 3.254, 6.295], [3.838, 9.881, 7.183], [5.963, 7.885, 7.399], [3.177, 0.286, 7.374], [8.199, 5.964, 7.328], [10.479, 4.088, 7.289], [1.134, 2.273, 7.149], [7.227, 0.655, 7.709], [7.839, 10.193, 7.729], [5.036, 2.53, 7.683], [10.072, 8.291, 7.698], [0.69, 6.358, 7.712], [2.904, 4.477, 7.681], [6.617, 2.171, 8.262], [8.82, 0.302, 8.274], [4.5, 4.114, 8.163], [9.474, 9.843, 8.262], [0.11, 7.918, 8.239], [2.311, 5.991, 8.243], [2.823, 8.768, 7.889], [0.62, 10.686, 8.55], [1.344, 9.008, 8.781], [3.231, 7.351, 8.8], [-1.169, 11.226, 8.73], [5.668, 5.173, 8.891], [7.32, 3.367, 9.318], [9.648, 1.551, 9.163], [8.498, 2.44, 10.056], [-0.307, 5.175, 8.23], [1.899, 3.262, 8.197], [9.297, 4.992, 6.381], [6.109, 4.133, 10.198], [4.992, 6.861, 8.613], [7.026, 6.9, 6.412], [4.041, 1.354, 8.259], [2.153, 8.037, 9.976], [10.915, 0.653, 9.835], [7.328, 4.923, 8.361], [0.286, 1.021, 7.715], [-1.578, 2.883, 8.251], [6.864, 8.974, 8.244], [9.072, 7.085, 8.171], [6.239, -0.571, 8.181]], "held_atoms": [0, 1, 2, 3, 4, 5, 6, 7, 8, 9, 10, 11, 12, 13, 14, 15, 16, 17, 18, 19, 20, 21, 22, 23, 24, 25, 26, 27, 28, 29, 30, 31, 32, 33, 34, 35, 36, 37, 38, 39, 40, 41, 42, 43, 44, 45, 46, 47], "kicked_atoms": [82, 84], "direction_of_the_kick": [0, 0, 1], "moves_of_over_0.2_Å_by_the_end_of_the_trial_at_13.9_eV": {"Si 60": [0.22, 0.09, 0.0], "Si 66": [0.21, 0.07, -0.09], "N 70": [0.15, 0.03, -0.14], "Si 80": [0.2, -0.2, -0.12], "Si 81": [-0.1, 0.19, -0.57], "Si 82": [-1.26, 0.63, 3.77], "Si 83": [0.61, -0.26, -0.53], "O 84": [-1.96, 0.43, 4.12], "O 88": [-0.69, 0.48, 1.67], "N 89": [-0.1, 0.12, -0.29], "O 93": [0.25, -0.19, -0.1], "N 94": [-0.16, 0.26, 0.09], "O 95": [-0.17, -0.13, -0.05]}}, "run_times": ["r²SCAN relaxation in VASP (100 atoms): 468 s on 16 vCPUs (Intel Xeon).", "single point in VASP (r²SCAN), 7 runs (97 to 100 atoms): 118 to 1,739 s each on 16 vCPUs (AMD EPYC, Intel Xeon).", "single points of a free atom or molecule in VASP, in several spin states (r²SCAN), 4 runs (2 to 3 atoms): 40 to 61 s each on 16 vCPUs (AMD EPYC, Intel Xeon).", "a leg of a r²SCAN trajectory in VASP, 6 runs (100 atoms): 2,930 to 4,609 s each on 16 vCPUs (AMD EPYC, Intel Xeon).", "single points in VASP (r²SCAN, r²SCAN+rVV10, PBEsol, RPBE), 2 runs (98 to 100 atoms): 192 to 611 s each on 16 vCPUs (AMD EPYC).", "single points of a free atom or molecule in VASP, in several spin states (r²SCAN, r²SCAN+rVV10, PBEsol, RPBE) (2 atoms): 71 s on 16 vCPUs (AMD EPYC).", "r²SCAN single point in VASP, with Bader's charges by critic2 (100 atoms): 153 s on 16 vCPUs (AMD EPYC).", "single points in VASP (r²SCAN, HSE06), 2 runs (98 to 100 atoms): 342 to 1,010 s each on 16 vCPUs (AMD EPYC).", "single points of a free atom or molecule in VASP, in several spin states (r²SCAN, HSE06) (2 atoms): 79 s on 16 vCPUs (AMD EPYC)."]}